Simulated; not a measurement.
{"material": "HfO2 with Ti on 6.25% of the cation sites, as a (001) film at -1% biaxial strain", "wanted": "its permittivity, stiffness and piezoelectric constants", "series": ["Fluorite oxides with 2 Ti on cation sites, in a cell of 32 formula units, as a (001) film at -1% strain: the host changes", "HfO2 with 2 X on cation sites, in a cell of 32 formula units, as a (001) film at -1% strain: the element X changes", "HfO2 with 2 Ti on cation sites, in a cell of 32 formula units, as a (001) film: the strain changes"], "method": "Plane-wave PAW DFT in our DFT code, at 0 K, in a neutral periodic cell of 32 formula units, Hf30Ti2O64, with a smooth cutoff centred at 570 eV (510 in HSE06). Structures were searched with the learned potential PET-MAD, and relaxed on the forces of r²SCAN+rVV10. The cations are in one fixed quasi-random arrangement. The search for the tetragonal phase leans against forms in which Hf and Zr lose their eighth bond, so such a form can lie lower. The film is a bulk cell with no surfaces, whose plane is held at this strain from the same composition's stress-free polar phase (positive is tensile). It can stretch and shear out of that plane. The other phases are clamped to that plane, each in the lowest of the orientations that fit it best. One that wasn't found may last in an orientation that fits less well. Values in r²SCAN, PBEsol and LDA are each relaxed again in that functional, on its own lattice. Gaps are between the last filled and the first empty level on four k-points that include Γ, after a search for lower electronic states, and HSE06's are on the r²SCAN+rVV10 structures. Optical permittivities and Born charges are by perturbation theory, on k-points that our DFT code refines. The ions' harmonic response, the stiffness and the Berry phases are by finite differences on the k-point (¼, ¼, ¼).", "definitions": "Permittivities are relative and at fixed strain, stiffnesses are at fixed field, and piezoelectric constants are the proper ones. All are those of one domain, with no part from moving walls, hopping defects or a change of phase. Axes 1, 2 and 3 are x, y and z, which lie along or near each cell's a, b and c. In the polar phase a is the long axis, and c points along the polarisation as counted from the fluorite structure. The tetragonal phase has a cell like the fluorite's, and its fourfold axis is that of its largest shift, which is usually a. d33f is along the normal of the film, with the plane across it clamped. A mean is a third of the trace. Stiffnesses are the slopes of the stress in the strained state, and C13 is that of σ3. The effective polar frequency is that at which one vibration with all the Born charges' strength would give the ions' part of the permittivity. The shifts are means along axis 3, for a field or a strain along it, and linearity is tested only there. Coordinations are Hoppe's effective ones.", "known_errors": ["Mean errors of r²SCAN+rVV10 against measurements at room temperature, with marks that were set beforehand: monoclinic and polar fluorites' static permittivity, 17% on 4 values (mark 25%); bulk yttria-stabilised zirconia's static permittivity, 21% on 4 values (mark 20%) and 44% on 1 change with doping, which misses; doped tetragonal and cubic films' static permittivity, 41% on 6 values (mark 25%), which misses; yttria-stabilised zirconia's optical permittivity, 9% on 1 value (mark 10%).", "For HfO2 and its alloys alone, the sizes were off by these amounts: static permittivity −31 to +145% (8 values).", "For ZrO2 and its alloys alone, the sizes were off by these amounts: static permittivity −11 to +27% (6 values); optical permittivity +9% (1 value).", "Laboratories differ by up to about half on these permittivities. Stiffnesses, piezoelectric constants, strained films and uncompensated vacancies weren't checked against measurements.", "Against denser k-meshes, in one or two doped cells, the semilocal permittivities, stiffnesses and e33 moved by 0.2% at most, and the shears' e by under 2%, but the one k-point splits tetragonal HfO2's two equal principal values by up to 6%.", "In 16 polar cells VASP, along our DFT code's patterns of shifts, differed on average by 2.9% in the ions' part of ε33, 3.7% in e33 and 0.6% in C33.", "In 3 doped hafnias, the standard deviation between two or three quasi-random arrangements was 0 to 2% in the monoclinic phase's mean static permittivity, 1 to 5% in the polar one's, 18 to 39% in the tetragonal one's and 7 to 43% in e33.", "In 5 doped zirconias, the standard deviation between two or three quasi-random arrangements was 0 to 1% in the monoclinic phase's mean static permittivity, 1 to 10% in the polar one's, 2 to 7% in the tetragonal one's and 3 to 32% in e33."], "doubts": ["Some of these results are doubtful; see the notes after them."], "phases": {"polar orthorhombic (Pca2₁)": {"mean_static_permittivity": {"r²SCAN+rVV10": 21.9, "r²SCAN": 22.8, "PBEsol": 23.2, "LDA": 21.9}, "static_permittivity_normal_to_the_film": {"r²SCAN+rVV10": 22.5, "r²SCAN": 23.5, "PBEsol": 23.3, "LDA": 21.7}, "static_permittivity_11_22_33": {"r²SCAN+rVV10": [19.5, 23.6, 22.5], "r²SCAN": [20.2, 24.6, 23.5], "PBEsol": [20.8, 25.6, 23.3], "LDA": [19.7, 24.2, 21.7]}, "mean_optical_permittivity": {"r²SCAN+rVV10": 4.88, "r²SCAN": 4.85, "PBEsol": 5.3, "LDA": 5.32}, "e33_C_per_m2": {"r²SCAN+rVV10": -1.14, "r²SCAN": -1.09, "PBEsol": -1.07, "LDA": -1.18}, "e31_C_per_m2": {"r²SCAN+rVV10": -1.52, "r²SCAN": -1.91, "PBEsol": -1.47, "LDA": -1.15}, "e32_C_per_m2": {"r²SCAN+rVV10": -1.62, "r²SCAN": -1.68, "PBEsol": -1.55, "LDA": -1.47}, "e15_C_per_m2": {"r²SCAN+rVV10": -0.21, "r²SCAN": -0.3, "PBEsol": -0.2, "LDA": -0.13}, "e24_C_per_m2": {"r²SCAN+rVV10": 0.76, "r²SCAN": 0.73, "PBEsol": 0.81, "LDA": 0.84}, "d33f_pm_per_V": {"r²SCAN+rVV10": -2.72, "r²SCAN": -2.6, "PBEsol": -2.66, "LDA": -2.83}, "C11_C22_C33_GPa": {"r²SCAN+rVV10": [437, 421, 420], "r²SCAN": [407, 417, 419], "PBEsol": [417, 401, 402], "LDA": [458, 422, 419]}, "C23_C13_C12_GPa": {"r²SCAN+rVV10": [142, 126, 176], "r²SCAN": [138, 114, 160], "PBEsol": [138, 125, 170], "LDA": [149, 144, 192]}, "C44_C55_C66_GPa": {"r²SCAN+rVV10": [99, 102, 149], "r²SCAN": [96, 95, 143], "PBEsol": [90, 94, 141], "LDA": [96, 104, 152]}, "gap_eV": {"r²SCAN+rVV10": 3.41, "r²SCAN": 3.39, "PBEsol": 3.02, "LDA": 3.04, "HSE06": 4.71}, "lattice_constants_A": {"r²SCAN+rVV10": [5.17, 4.949, 5.06], "r²SCAN": [5.19, 4.961, 5.075], "PBEsol": [5.167, 4.949, 5.06], "LDA": [5.118, 4.908, 5.016]}, "what_explains_them_in_r²SCAN+rVV10": {"angles_deg": [90.2, 90.0, 90.0], "volume_per_cation_site_A3": 32.37, "density_g_per_cm3": 10.38, "by_element": {"Ti": {"coordination": 6.3, "bond_A": 2.024, "bader_charge_e": 2.36, "mean_born_charge_e": 5.17, "shift_against_O_pm_per_MV_per_cm": 0.89, "shift_against_O_pm_per_percent_of_strain": -1.01}, "Hf": {"coordination": 6.8, "bond_A": 2.121, "bader_charge_e": 2.73, "mean_born_charge_e": 5.23, "shift_against_O_pm_per_MV_per_cm": 0.67, "shift_against_O_pm_per_percent_of_strain": -0.89}, "O": {"coordination": 3.4, "bond_A": 2.112, "bader_charge_e": -1.35, "mean_born_charge_e": -2.61}}, "mean_stress_in_the_plane_GPa": -5.0, "anions'_mean_polar_shift_A": 0.294, "effective_polar_frequency_per_cm": 314, "ions'_part_of_the_permittivity_33": {"linear": 17.7, "between fields of ±1 MV/cm": 17.7}, "with_the_ions_clamped": {"e33_C_per_m2": 0.66, "C33_GPa": 463}, "ions'_part_of_e33_C_per_m2": {"linear": -1.8, "between strains of ±0.5%": -1.8}}}, "tetragonal (P4₂/nmc)": {"orientation": "It has its fourfold axis in the film's plane.", "mean_static_permittivity": {"r²SCAN+rVV10": 26.8, "r²SCAN": 28.1, "PBEsol": 27.9, "LDA": 26.4}, "static_permittivity_normal_to_the_film": {"r²SCAN+rVV10": 31.2, "r²SCAN": 32.0, "PBEsol": 31.7, "LDA": 30.3}, "static_permittivity's_principal_values": {"r²SCAN+rVV10": [18.8, 29.7, 32.0], "r²SCAN": [18.9, 31.9, 33.3], "PBEsol": [20.4, 30.4, 33.0], "LDA": [19.9, 27.2, 32.0]}, "mean_optical_permittivity": {"r²SCAN+rVV10": 4.82, "r²SCAN": 4.79, "PBEsol": 5.24, "LDA": 5.28}, "gap_eV": {"r²SCAN+rVV10": 3.69, "r²SCAN": 3.71, "PBEsol": 3.26, "LDA": 3.25, "HSE06": 5.02}, "lattice_constants_A": {"r²SCAN+rVV10": [5.17, 4.949, 5.112], "r²SCAN": [5.19, 4.961, 5.126], "PBEsol": [5.167, 4.949, 5.113], "LDA": [5.118, 4.908, 5.068]}, "share_of_Hf_and_Zr_with_eight_bonds_of_those_that_vacancies_allow": {"r²SCAN+rVV10": 0.33, "r²SCAN": 0.27, "PBEsol": 0.33, "LDA": 0.33}, "what_explains_them_in_r²SCAN+rVV10": {"angles_deg": [92.0, 90.7, 90.0], "volume_per_cation_site_A3": 32.67, "density_g_per_cm3": 10.282, "by_element": {"Ti": {"coordination": 5.3, "bond_A": 1.946, "bader_charge_e": 2.36, "mean_born_charge_e": 5.26, "shift_against_O_pm_per_MV_per_cm": 1.06}, "Hf": {"coordination": 6.6, "bond_A": 2.119, "bader_charge_e": 2.73, "mean_born_charge_e": 5.23, "shift_against_O_pm_per_MV_per_cm": 1.05}, "O": {"coordination": 3.3, "bond_A": 2.106, "bader_charge_e": -1.35, "mean_born_charge_e": -2.62}}, "mean_stress_in_the_plane_GPa": -5.0, "anions'_mean_tetragonal_shift_along_a_b_c_A": [0.31, 0.0, 0.02], "effective_polar_frequency_per_cm": 274, "ions'_part_of_the_permittivity_33": {"linear": 26.3, "between fields of ±1 MV/cm": 26.4}}}, "monoclinic (P2₁/c)": {"orientation": "It has its long axis (when stress-free) along the film's normal and its twofold axis in the film's plane.", "mean_static_permittivity": {"r²SCAN+rVV10": 18.0, "r²SCAN": 18.4, "PBEsol": 18.9, "LDA": 18.0}, "static_permittivity_normal_to_the_film": {"r²SCAN+rVV10": 15.1, "r²SCAN": 15.5, "PBEsol": 15.7, "LDA": 14.9}, "static_permittivity's_principal_values": {"r²SCAN+rVV10": [14.6, 19.3, 20.2], "r²SCAN": [14.9, 19.9, 20.5], "PBEsol": [15.3, 20.2, 21.3], "LDA": [14.5, 19.2, 20.4]}, "mean_optical_permittivity": {"r²SCAN+rVV10": 4.74, "r²SCAN": 4.7, "PBEsol": 5.13, "LDA": 5.16}, "gap_eV": {"r²SCAN+rVV10": 3.5, "r²SCAN": 3.46, "PBEsol": 3.08, "LDA": 3.1, "HSE06": 4.77}, "lattice_constants_A": {"r²SCAN+rVV10": [5.17, 4.949, 5.27], "r²SCAN": [5.19, 4.961, 5.3], "PBEsol": [5.167, 4.949, 5.285], "LDA": [5.118, 4.908, 5.232]}, "what_explains_them_in_r²SCAN+rVV10": {"angles_deg": [98.4, 90.0, 90.0], "volume_per_cation_site_A3": 33.35, "density_g_per_cm3": 10.075, "by_element": {"Ti": {"coordination": 5.9, "bond_A": 2.009, "bader_charge_e": 2.35, "mean_born_charge_e": 5.1, "shift_against_O_pm_per_MV_per_cm": 0.59}, "Hf": {"coordination": 6.7, "bond_A": 2.115, "bader_charge_e": 2.72, "mean_born_charge_e": 5.17, "shift_against_O_pm_per_MV_per_cm": 0.4}, "O": {"coordination": 3.4, "bond_A": 2.108, "bader_charge_e": -1.35, "mean_born_charge_e": -2.58}}, "mean_stress_in_the_plane_GPa": -4.9, "effective_polar_frequency_per_cm": 350, "ions'_part_of_the_permittivity_33": {"linear": 10.6, "between fields of ±1 MV/cm": 10.6}}}}, "changes": {"from": "HfO2 with Ti on 6.25% of the cation sites, as a (001) film at 0% biaxial strain", "the polar phase's static permittivity normal to the film": {"r²SCAN+rVV10": -1.1, "r²SCAN": -1.6, "PBEsol": -1.2, "LDA": -0.7, "methods_agree_on_the_sign": "yes"}, "the polar phase's e33, in C/m²": {"r²SCAN+rVV10": 0.43, "r²SCAN": 0.55, "PBEsol": 0.43, "LDA": 0.34, "methods_agree_on_the_sign": "yes"}, "the polar phase's d33 with its plane clamped, in pm/V": {"r²SCAN+rVV10": 1.22, "r²SCAN": 1.59, "PBEsol": 1.27, "LDA": 0.98, "methods_agree_on_the_sign": "yes"}, "the tetragonal phase's static permittivity normal to the film, with its fourfold axis in the film's plane": {"r²SCAN+rVV10": -10.4, "r²SCAN": -11.5, "PBEsol": -7.7, "LDA": -7.8, "methods_agree_on_the_sign": "yes", "note": "In at least one method the other case's tetragonal cell is far from its pure phase."}, "the monoclinic phase's static permittivity normal to the film, with its long axis (when stress-free) along the film's normal and its twofold axis in the film's plane": {"r²SCAN+rVV10": -0.2, "r²SCAN": -0.3, "PBEsol": -0.3, "LDA": -0.2, "methods_agree_on_the_sign": "too close to tell"}}, "r²SCAN+rVV10_structure_of_the_polar_phase": {"cell_A": [[10.34, 0.0, 0.0], [0.0, 9.897, 0.0], [-0.001, -0.037, 10.121]], "fractional_positions": {"Ti": "0.9810 0.9943 0.0000; 0.7690 0.4945 0.7490", "Hf": "0.9830 0.9905 0.5002; 0.0150 0.7609 0.7523; 0.0165 0.7602 0.2486; 0.9815 0.4898 0.9974; 0.9829 0.4914 0.5022; 0.0135 0.2586 0.7494; 0.0160 0.2582 0.2504; 0.7678 0.9896 0.7521; 0.7679 0.9916 0.2476; 0.7364 0.7584 0.9997; 0.7340 0.7584 0.5000; 0.7674 0.4899 0.2508; 0.7335 0.2594 0.9978; 0.7347 0.2617 0.5033; 0.4844 0.9891 0.9988; 0.4844 0.9912 0.5001; 0.5157 0.7567 0.7476; 0.5169 0.7585 0.2499; 0.4839 0.4900 0.0003; 0.4840 0.4906 0.5008; 0.5181 0.2614 0.7508; 0.5175 0.2588 0.2508; 0.2658 0.9911 0.7513; 0.2664 0.9895 0.2498; 0.2311 0.7610 0.0011; 0.2331 0.7592 0.5003; 0.2653 0.4907 0.7505; 0.2660 0.4897 0.2486; 0.2336 0.2560 0.9976; 0.2337 0.2593 0.5000", "O": "0.8687 0.8525 0.8748; 0.8813 0.8533 0.6244; 0.8680 0.8534 0.3731; 0.8862 0.8575 0.1202; 0.9306 0.5856 0.8136; 0.8126 0.5865 0.5734; 0.9342 0.5889 0.3203; 0.8160 0.5885 0.0705; 0.8628 0.3583 0.8702; 0.8807 0.3557 0.6260; 0.8697 0.3524 0.3748; 0.8822 0.3506 0.1224; 0.9363 0.0872 0.8250; 0.8167 0.0900 0.5720; 0.9354 0.0876 0.3185; 0.8191 0.0846 0.0617; 0.6188 0.8896 0.8736; 0.6323 0.8972 0.6249; 0.6194 0.8970 0.3741; 0.6336 0.8949 0.1237; 0.6883 0.6505 0.8114; 0.5629 0.6649 0.5633; 0.6851 0.6611 0.3172; 0.5659 0.6620 0.0651; 0.6190 0.3963 0.8757; 0.6356 0.4017 0.6305; 0.6197 0.3967 0.3773; 0.6319 0.3961 0.1259; 0.6840 0.1594 0.8183; 0.5654 0.1652 0.5666; 0.6870 0.1626 0.3172; 0.5673 0.1598 0.0683; 0.3669 0.8526 0.8746; 0.3815 0.8535 0.6255; 0.3692 0.8527 0.3753; 0.3822 0.8529 0.1248; 0.4348 0.5870 0.8166; 0.3144 0.5878 0.5680; 0.4353 0.5864 0.3162; 0.3139 0.5873 0.0665; 0.3674 0.3531 0.8752; 0.3820 0.3537 0.6254; 0.3688 0.3532 0.3751; 0.3819 0.3516 0.1245; 0.4361 0.0877 0.8176; 0.3146 0.0872 0.5666; 0.4356 0.0874 0.3172; 0.3155 0.0864 0.0661; 0.1134 0.9011 0.8803; 0.1306 0.8969 0.6272; 0.1189 0.8968 0.3760; 0.1305 0.8965 0.1256; 0.1824 0.6630 0.8181; 0.0642 0.6632 0.5678; 0.1851 0.6622 0.3164; 0.0647 0.6590 0.0678; 0.1161 0.3954 0.8741; 0.1312 0.3967 0.6248; 0.1181 0.3967 0.3745; 0.1307 0.3900 0.1230; 0.1859 0.1645 0.8132; 0.0642 0.1627 0.5665; 0.1851 0.1624 0.3151; 0.0621 0.1495 0.0623"}}, "notes_on_the_results": {"doubts": ["In every method the tetragonal cell has distorted with the cell's own period, and only 27 to 33% of the Hf and Zr that could have eight bonds keep them. That can halve its permittivity."]}, "run_times": ["one phase's search with PET-MAD, and its r²SCAN+rVV10 relaxations in our DFT code, 3 runs (96 atoms): 227 to 421 s each on 4 vCPUs (AMD EPYC).", "one phase's search with PET-MAD, and its r²SCAN+rVV10 relaxations in our DFT code, 3 runs (96 atoms): 167 to 474 s each on 8 vCPUs (AMD EPYC).", "one phase's r²SCAN+rVV10 relaxations in our DFT code as a clamped film, with starts and steps from PET-MAD, 3 runs (96 atoms): 280 to 827 s each on 8 vCPUs (Intel Xeon).", "r²SCAN+rVV10 relaxations and responses to fields and strains, for 3 phases, in our DFT code (96 atoms): 3,537 s on 16 vCPUs (AMD EPYC).", "the phases relaxed again in r²SCAN, in our DFT code, with steps from PET-MAD (96 atoms): 229 s on 8 vCPUs (Intel Xeon).", "r²SCAN relaxations and responses to fields and strains, for 3 phases, in our DFT code (96 atoms): 1,635 s on 16 vCPUs (AMD EPYC).", "the phases relaxed again in PBEsol, in our DFT code, with steps from PET-MAD (96 atoms): 245 s on 8 vCPUs (Intel Xeon).", "PBEsol relaxations and responses to fields and strains, for 3 phases, in our DFT code (96 atoms): 4,484 s on 16 vCPUs (Intel Xeon).", "the phases relaxed again in LDA, in our DFT code, with steps from PET-MAD (96 atoms): 285 s on 8 vCPUs (Intel Xeon).", "LDA relaxations and responses to fields and strains, for 3 phases, in our DFT code (96 atoms): 1,586 s on 16 vCPUs (Intel Xeon).", "HSE06 single points in our DFT code, with a search for lower electronic states (96 atoms): 818 s on 16 vCPUs (AMD EPYC)."]}